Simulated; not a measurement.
{"formula": "Zn4Ga2Al3", "space_group": "P3m1", "property": "relaxed structure and formation energy", "method": {"name": "r²SCAN", "program": "dft", "known_error": "On alloys and other crystals with few anions or none in our tests, it missed measured formation enthalpies by 0.05 eV per atom and volumes by 1.5% on average. Its competing phases and elements may have used any of our builds. Put on one zero, their energies agreed within 0.13 meV per atom in nine of ten, but about one magnetic run in fifty ended in another state."}, "notes": ["A learned potential took the relaxation's first steps, and DFT finished it. No distortion of lower symmetry was looked for, except any that an order of spins or orbitals brings, so the crystal may be unstable against one.", "The hull is built from a list of measured and predicted phases of these elements, in the same method. Most of those were relaxed by a learned potential and then loosely by DFT, which in a few left the potential's cell as it was.", "The states at the Fermi level are averaged over about 0.1 eV.", "A label such as Zn1 counts that element's sites, in the structure's order.", "The formation energy is relative to hcp Zn, α-Ga and fcc Al.", "Our list of phases has no other structure of this formula, so none was compared."], "structure": {"cell": {"a": 2.81, "c": 20.948}, "sites": [["Zn", "1a", 0, 0, 0], ["Zn", "1a", 0, 0, 0.2149], ["Zn", "1b", "1/3", "2/3", 0.3184], ["Zn", "1b", "1/3", "2/3", 0.5349], ["Ga", "1a", 0, 0, 0.6475], ["Ga", "1a", 0, 0, 0.8761], ["Al", "1a", 0, 0, 0.4263], ["Al", "1b", "1/3", "2/3", 0.1073], ["Al", "1b", "1/3", "2/3", 0.7631]], "relaxed_in": "r²SCAN", "before_relaxation": {"source": "a calculated one from the Alexandria database", "space_group": "P3m1", "cell": {"a": 2.84, "c": 21.566}, "sites": [["Zn", "1a", 0, 0, 0], ["Zn", "1a", 0, 0, 0.2146], ["Zn", "1b", "1/3", "2/3", 0.3188], ["Zn", "1b", "1/3", "2/3", 0.5361], ["Ga", "1a", 0, 0, 0.6507], ["Ga", "1a", 0, 0, 0.876], ["Al", "1a", 0, 0, 0.427], ["Al", "1b", "1/3", "2/3", 0.1071], ["Al", "1b", "1/3", "2/3", 0.7642]]}}, "values": {"formation_energy_eV_per_atom": 0.102, "energy_above_hull_meV_per_atom": 102, "cohesive_energy_eV_per_atom": 2.38, "band_gap_eV": 0.0, "states_at_fermi_level_per_eV_per_atom": 0.36, "unenhanced_sommerfeld_coefficient_mJ_per_K2_per_mol_of_atoms": 0.84, "density_g_per_cm3": 5.59, "volume_Å3_per_atom": 15.92, "magnetic_order": "none", "dimensions_of_bonding": 3, "is_polar": true, "nearest_neighbours_Å": {"Zn–Ga": 2.59, "Zn–Zn": 2.71, "Zn–Al": 2.77, "Al–Al": 2.81, "Ga–Ga": 2.81}, "neighbours": {"Zn1": "1 Ga at 2.59 Å, 3 Al at 2.77 Å and 6 Zn at 2.81 Å", "Zn2 and Zn3": "9 Zn at 2.71 to 2.81 Å and 3 Al at 2.78 Å [anticuboctahedron]", "Zn4": "3 Al at 2.80 Å, 6 Zn at 2.81 Å and 3 Ga at 2.86 Å [anticuboctahedron]", "Ga1": "6 Ga at 2.81 Å, 3 Zn at 2.86 Å and 3 Al at 2.91 Å [anticuboctahedron]", "Ga2": "1 Zn at 2.59 Å, 6 Ga at 2.81 Å and 3 Al at 2.87 Å", "Al1 and Al2": "6 Zn at 2.77 to 2.80 Å and 6 Al at 2.81 Å [anticuboctahedron]", "Al3": "6 Al at 2.81 Å and 6 Ga (3 at 2.87 and 3 at 2.91 Å) [anticuboctahedron]"}, "lowest_mixture_of_other_formulas": [{"formula": "Zn", "share_of_atoms": 0.444}, {"formula": "Al", "share_of_atoms": 0.333}, {"formula": "Ga", "share_of_atoms": 0.222}], "energy_above_that_mixture_meV_per_atom": 102}, "notes_on_the_results": {"notes": ["No lower state came from starting with parallel or opposed spins."]}, "run_times": {"relaxation_and_ground_state": ["The learned potential PET-MAD, first guess at the structure, which DFT may not use (9 atoms): 17 s on 4 vCPUs (Intel Xeon).", "r²SCAN single point, 9 runs (9 atoms): from 8 s (288 k-points, light settings) to 16 s (288 k-points, spin-polarised, light settings) on 4 vCPUs (AMD EPYC), summing to 2.0 min.", "r²SCAN single point, 3 runs (18 atoms, 144 k-points, spin-polarised, light settings): 12 to 19 s each on 16 vCPUs (AMD EPYC), summing to 43 s.", "r²SCAN relaxation, 2 runs (9 atoms): 9 s (338 k-points, 8 steps) and 21 s (867 k-points, 12 steps) on 16 vCPUs (AMD EPYC).", "r²SCAN single point with band energies (9 atoms, 392 k-points, bands at 182 k-points): 10 s on 16 vCPUs (AMD EPYC).", "Together these used 31 vCPU-minutes."]}}